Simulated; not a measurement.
{"material": "Mo₂B on InAlP₂(001)", "family": "metallic compounds on III–V and II–VI semiconductors", "design": {"semiconductor": "InAlP2", "face": "(001)", "contact": "Mo2B"}, "name": "Mo₂B on InAlP₂(001)", "semiconductor": "InAlP2", "semiconductor_face": "(001)", "contact": "Mo2B", "contact_structure": "relaxed from COD 1511240", "contact_space_group": "I4/mcm", "spin": "none, so any magnetic order is left out", "terminating_element": null, "segregated_element": null, "method": "Periodic cells of alternating semiconductor and contact, each with two interfaces and its own orientation of the contact, which takes the strain. The learned potential PET-MAD chose each cell's endings and arrangement. Our DFT code then relaxed all but the semiconductor's middle in r²SCAN (with that build's own PAW datasets, at 480 eV). That build's own runs of the bulk crystals set its energies and levels against tables of the crystals' lattices, energies of formation and HSE06 band edges. Those tables and the comparison with measurements were made beforehand, with older builds of our DFT code. A barrier joins r²SCAN's Fermi level to the bulk's HSE06 band edges through the electrostatic potential in that middle, with spin–orbit coupling in the valence edge. It and the interface energy are means of the cell's two interfaces. The interface energy is against the bulk semiconductor and the strained contact, whose strain energy is the learned potential's, at the chemical potentials given, which are in the middle of any range that is left free, and against the pure element for any added atoms. That with no reservoir has each cell at the potentials that favour it least, of those that the two crystals allow with the difference between the two mixed elements held as given. A relaxation has settled once its forces are under 0.12 eV/Å and the next step promises under 0.03 eV, or once they are under 0.35 eV/Å and two steps have gained under 0.03 eV.", "check_against_measurements": {"summary": "This method failed its comparison with measurements on such contacts. Against 47 published barriers of cleanly laid contacts on III–V crystals, nearly all pure metals and two on an antimony-covered face, it was 0.30 eV off (root mean square), and 0.19 eV too low on average. The difference between two contacts on one crystal was 0.22 eV off, which is worse than the 0.17 eV of predicting none, though the difference between two semiconductors under one metal did beat that. These compounds, the ordered alloys and interface energies are unchecked. So these values are this method's, and aren't known to be a real contact's.", "properties": {}}, "notes": ["every interface is clean and at 0 K; the search lets the outer 3 to 4 Å of each crystal mix, which for a reactive metal can take up most or all of the contact, as that may be only 11 Å thick", "the search is short and can miss the lowest arrangement, and the barriers have no image lowering or band bending", "the k-mesh is shifted to leave out the zone's centre, so states at a band's very edge aren't sampled; a negative barrier means that the Fermi level lies in the band, and its size is rough", "VASP supplied the band edges' small steps from the k-mesh to the true extrema, and the spin–orbit shift", "the two mixed elements' chemical potentials differ as the energies of formation of InP and AlP do, or as nearly as the contact allows", "InAlP₂ is an ordered crystal, which stands for the alloy with equal parts"], "caution": "Some of these results are doubtful; see the notes after them.", "electron_barrier_eV": 1.02, "hole_barrier_eV": 1.21, "hse06_band_gap_eV": 2.23, "interface_energy_J_per_m2": 1.2, "interface_energy_with_no_reservoir_J_per_m2": 1.61, "values_are": "means over the cells", "cells_without_a_result": 0, "barrier_standard_error_eV": 0.08, "barrier_standard_error_is": "from these cells' scatter", "chemical_potentials_against_the_elements_eV": {"In": -0.36, "Al": -1.1, "P": -0.36, "Mo": -0.25, "B": -0.49}, "cells": [{"contact_face": "(001)", "contact_strains_percent": [2.5, 2.5], "area_angstrom2": 64.4, "formula": "Al16B20In16Mo48P36", "electron_barrier_eV": 0.85, "hole_barrier_eV": 1.38, "interface_energy_J_per_m2": 0.79, "rough_electron_barriers_at_the_semiconductors_upper_and_lower_faces_from_the_field_in_its_middle_eV": [0.96, 0.75], "k_mesh": [4, 4, 1], "largest_force_eV_per_angstrom": 0.089, "relaxation_settled": true, "thickest_mixed_layer_angstrom": 0.0, "contact_atoms": 68, "contact_atoms_over_3.6_angstrom_from_the_semiconductors": 44, "structure_from_the_learned_potential": {"lattice_angstrom": [[8.024, -0.0, 0.0], [-0.0, 8.024, 0.0], [-4.001, -0.023, 37.442]], "species": ["Mo", "Mo", "Mo", "Mo", "Mo", "Mo", "Mo", "Mo", "B", "B", "B", "B", "Mo", "Mo", "Mo", "Mo", "Mo", "Mo", "Mo", "Mo", "P", "P", "P", "P", "In", "In", "In", "In", "P", "P", "P", "P", "Al", "Al", "Al", "Al", "P", "P", "P", "P", "In", "In", "In", "In", "P", "P", "P", "P", "Al", "Al", "Al", "Al", "P", "P", "P", "P", "In", "In", "In", "In", "P", "P", "P", "P", "Al", "Al", "Al", "Al", "P", "P", "P", "P", "In", "In", "In", "In", "P", "P", "P", "P", "Al", "Al", "Al", "Al", "P", "P", "P", "P", "Mo", "Mo", "Mo", "Mo", "Mo", "Mo", "Mo", "Mo", "B", "B", "B", "B", "Mo", "Mo", "Mo", "Mo", "Mo", "Mo", "Mo", "Mo", "B", "B", "B", "B", "Mo", "Mo", "Mo", "Mo", "Mo", "Mo", "Mo", "Mo", "B", "B", "B", "B", "Mo", "Mo", "Mo", "Mo", "Mo", "Mo", "Mo", "Mo", "B", "B", "B", "B"], "cartesian_positions_angstrom": [[6.658, 6.019, -15.226], [2.646, 2.007, -15.226], [5.352, 2.011, -15.228], [1.34, 6.022, -15.228], [3.998, 7.373, -15.222], [4.001, 4.667, -15.219], [8.013, 0.655, -15.219], [8.01, 3.362, -15.222], [6.005, 8.025, -14.228], [1.993, 4.014, -14.228], [6.007, 4.013, -14.219], [1.995, 8.025, -14.219], [4.001, 3.437, -12.95], [8.012, 7.449, -12.95], [8.013, 4.59, -12.948], [4.002, 0.579, -12.948], [1.403, 2.011, -12.934], [5.415, 6.023, -12.933], [6.597, 2.008, -12.932], [2.585, 6.02, -12.931], [1.989, 0.004, -11.551], [6.001, 4.014, -11.552], [1.994, 4.015, -11.547], [6.005, 8.028, -11.547], [2.049, 6.024, -9.85], [6.06, 2.012, -9.849], [5.991, 6.022, -9.85], [1.979, 2.01, -9.849], [0.007, 6.024, -8.333], [4.019, 2.012, -8.333], [4.019, 6.024, -8.258], [0.007, 2.012, -8.258], [4.015, 0.019, -6.994], [8.026, 8.017, -6.994], [4.014, 4.006, -6.995], [0.003, 4.031, -6.995], [6.021, 0.0, -5.709], [6.021, 4.012, -5.709], [2.009, 0.0, -5.709], [2.009, 4.012, -5.709], [6.018, 6.018, -4.14], [6.018, 2.006, -4.14], [2.006, 6.018, -4.14], [2.006, 2.006, -4.14], [0.0, 6.018, -2.588], [0.0, 2.006, -2.588], [4.012, 6.018, -2.588], [4.012, 2.006, -2.588], [0.0, 0.0, -1.294], [8.024, 4.012, -1.294], [4.012, 8.024, -1.294], [4.012, 4.012, -1.294], [6.018, 0.0, 0.0], [6.018, 4.012, 0.0], [2.006, 0.0, 0.0], [2.006, 4.012, 0.0], [6.018, 6.018, 1.552], [6.018, 2.006, 1.552], [2.006, 6.018, 1.552], [2.006, 2.006, 1.552], [0.0, 6.018, 3.104], [0.0, 2.006, 3.104], [4.012, 6.018, 3.104], [4.012, 2.006, 3.104], [0.0, 0.0, 4.398], [8.024, 4.012, 4.398], [4.012, 8.024, 4.398], [4.012, 4.012, 4.398], [6.018, -0.006, 5.698], [6.018, 4.006, 5.698], [2.006, -0.006, 5.699], [2.006, 4.006, 5.698], [6.003, 6.013, 7.246], [2.013, 6.012, 7.246], [6.025, 2.0, 7.246], [1.991, 2.001, 7.246], [-0.004, 6.001, 8.774], [4.008, 1.989, 8.774], [8.02, 1.991, 8.828], [4.009, 6.003, 8.828], [4.018, 3.976, 10.085], [0.006, 7.988, 10.085], [4.013, 0.003, 10.088], [0.001, 4.015, 10.088], [2.005, 3.986, 11.454], [6.017, 7.998, 11.454], [2.004, 7.999, 11.461], [6.015, 3.987, 11.461], [0.001, 4.566, 12.894], [4.013, 0.554, 12.894], [4.01, 3.404, 12.894], [8.021, 7.416, 12.894], [2.578, 5.994, 12.901], [6.59, 1.982, 12.901], [1.431, 1.985, 12.903], [5.442, 5.996, 12.903], [6.016, 3.987, 14.179], [2.005, 7.999, 14.179], [2.006, 3.987, 14.188], [6.018, 7.999, 14.188], [5.361, 1.984, 15.178], [1.349, 5.996, 15.178], [6.673, 5.992, 15.176], [2.661, 1.98, 15.176], [4.013, 4.648, 15.192], [0.001, 0.636, 15.192], [8.021, 3.328, 15.193], [4.009, 7.34, 15.193], [6.017, 8.0, 16.278], [2.005, 3.988, 16.278], [6.018, 3.988, 16.292], [2.006, 8.0, 16.292], [2.643, 5.992, 17.532], [6.655, 1.981, 17.532], [4.011, 3.35, 17.532], [8.022, 7.361, 17.532], [5.377, 5.997, 17.532], [1.365, 1.985, 17.532], [4.014, 0.617, 17.533], [8.026, 4.629, 17.533], [6.018, 3.989, 18.693], [2.006, 8.001, 18.693], [6.019, 8.001, 18.708], [2.007, 3.989, 18.707], [2.645, 1.981, 19.87], [6.657, 5.993, 19.87], [4.011, 7.361, 19.869], [8.023, 3.349, 19.869], [5.376, 1.986, 19.871], [1.364, 5.998, 19.871], [4.014, 4.63, 19.87], [8.026, 0.618, 19.87], [6.017, 8.002, 21.105], [2.005, 3.99, 21.106], [6.018, 3.99, 21.119], [2.006, 8.002, 21.12]]}, "structure_relaxed_in_r2scan": {"lattice_angstrom": [[8.024, 0.0, 0.0], [0.0, 8.024, 0.0], [-4.006, -0.024, 37.518]], "species": ["Mo", "Mo", "Mo", "Mo", "Mo", "Mo", "Mo", "Mo", "B", "B", "B", "B", "Mo", "Mo", "Mo", "Mo", "Mo", "Mo", "Mo", "Mo", "P", "P", "P", "P", "In", "In", "In", "In", "P", "P", "P", "P", "Al", "Al", "Al", "Al", "P", "P", "P", "P", "In", "In", "In", "In", "P", "P", "P", "P", "Al", "Al", "Al", "Al", "P", "P", "P", "P", "In", "In", "In", "In", "P", "P", "P", "P", "Al", "Al", "Al", "Al", "P", "P", "P", "P", "In", "In", "In", "In", "P", "P", "P", "P", "Al", "Al", "Al", "Al", "P", "P", "P", "P", "Mo", "Mo", "Mo", "Mo", "Mo", "Mo", "Mo", "Mo", "B", "B", "B", "B", "Mo", "Mo", "Mo", "Mo", "Mo", "Mo", "Mo", "Mo", "B", "B", "B", "B", "Mo", "Mo", "Mo", "Mo", "Mo", "Mo", "Mo", "Mo", "B", "B", "B", "B", "Mo", "Mo", "Mo", "Mo", "Mo", "Mo", "Mo", "Mo", "B", "B", "B", "B"], "cartesian_positions_angstrom": [[6.662, 5.985, -15.282], [2.65, 1.973, -15.282], [5.357, 2.046, -15.282], [1.345, 6.057, -15.282], [3.965, 7.376, -15.277], [4.042, 4.666, -15.277], [8.054, 0.654, -15.277], [7.977, 3.364, -15.277], [6.01, 8.027, -14.329], [1.998, 4.015, -14.329], [6.01, 4.015, -14.173], [1.998, 8.027, -14.173], [3.992, 3.453, -13.002], [8.004, 7.465, -13.002], [8.028, 4.577, -13.002], [4.016, 0.565, -13.002], [1.416, 2.016, -12.989], [5.428, 6.028, -12.989], [6.592, 2.002, -12.988], [2.58, 6.014, -12.988], [1.998, 0.003, -11.545], [6.01, 4.015, -11.545], [1.998, 4.015, -11.524], [6.01, 8.027, -11.524], [2.022, 6.03, -9.848], [6.033, 2.018, -9.848], [6.005, 6.012, -9.848], [1.994, 2.0, -9.848], [0.001, 6.019, -8.316], [4.013, 2.008, -8.316], [4.013, 6.019, -8.282], [0.001, 2.008, -8.282], [4.012, 0.006, -6.996], [8.023, 8.021, -6.996], [4.012, 4.009, -6.996], [0.001, 4.018, -6.996], [6.018, 0.0, -5.695], [6.018, 4.012, -5.695], [2.006, 0.0, -5.695], [2.006, 4.012, -5.695], [6.018, 6.018, -4.14], [6.018, 2.006, -4.14], [2.006, 6.018, -4.14], [2.006, 2.006, -4.14], [0.0, 6.018, -2.588], [0.0, 2.006, -2.588], [4.012, 6.018, -2.588], [4.012, 2.006, -2.588], [0.0, 0.0, -1.294], [8.024, 4.012, -1.294], [4.012, 8.024, -1.294], [4.012, 4.012, -1.294], [6.018, 0.0, 0.0], [6.018, 4.012, 0.0], [2.006, 0.0, 0.0], [2.006, 4.012, 0.0], [6.018, 6.018, 1.552], [6.018, 2.006, 1.552], [2.006, 6.018, 1.552], [2.006, 2.006, 1.552], [0.0, 6.018, 3.104], [0.0, 2.006, 3.104], [4.012, 6.018, 3.104], [4.012, 2.006, 3.104], [0.0, 0.0, 4.398], [8.024, 4.012, 4.398], [4.012, 8.024, 4.398], [4.012, 4.012, 4.398], [6.018, -0.004, 5.695], [6.018, 4.008, 5.696], [2.006, -0.004, 5.696], [2.006, 4.008, 5.695], [6.015, 6.014, 7.25], [2.007, 6.012, 7.25], [6.018, 2.0, 7.25], [2.003, 2.002, 7.25], [-0.001, 6.01, 8.791], [4.011, 1.998, 8.791], [8.023, 1.997, 8.809], [4.011, 6.009, 8.809], [4.018, 4.001, 10.08], [0.006, 8.012, 10.08], [4.003, -0.006, 10.079], [-0.008, 4.006, 10.079], [2.004, 3.994, 11.426], [6.016, 8.006, 11.426], [2.005, 8.006, 11.452], [6.017, 3.994, 11.452], [0.012, 4.559, 12.91], [4.024, 0.547, 12.91], [3.997, 3.428, 12.91], [8.009, 7.44, 12.91], [2.569, 5.985, 12.936], [6.581, 1.973, 12.936], [1.439, 2.002, 12.936], [5.451, 6.014, 12.936], [6.016, 3.993, 14.099], [2.004, 8.005, 14.099], [2.004, 3.993, 14.261], [6.016, 8.004, 14.261], [5.366, 2.027, 15.2], [1.354, 6.039, 15.2], [6.667, 5.958, 15.2], [2.655, 1.946, 15.2], [4.044, 4.644, 15.208], [0.032, 0.632, 15.208], [7.988, 3.341, 15.207], [3.976, 7.353, 15.207], [6.016, 8.004, 16.209], [2.004, 3.992, 16.209], [6.016, 3.992, 16.533], [2.004, 8.004, 16.533], [2.652, 5.927, 17.553], [6.664, 1.916, 17.553], [3.943, 3.345, 17.552], [7.954, 7.357, 17.552], [5.368, 6.068, 17.553], [1.356, 2.056, 17.553], [4.077, 0.627, 17.553], [8.089, 4.639, 17.553], [6.016, 3.991, 18.514], [2.004, 8.003, 18.514], [6.016, 8.003, 18.928], [2.004, 3.991, 18.928], [2.651, 1.916, 19.891], [6.663, 5.928, 19.891], [3.941, 7.357, 19.889], [7.953, 3.345, 19.889], [5.368, 2.054, 19.891], [1.356, 6.066, 19.891], [4.078, 4.638, 19.89], [8.09, 0.626, 19.89], [6.015, 8.003, 20.91], [2.003, 3.991, 20.91], [6.016, 3.991, 21.238], [2.004, 8.003, 21.238]]}}, {"contact_face": "(110)", "contact_strains_percent": [2.5, 1.3], "area_angstrom2": 96.6, "formula": "Al24B30In24Mo69P55", "electron_barrier_eV": 1.09, "hole_barrier_eV": 1.15, "interface_energy_J_per_m2": 1.41, "rough_electron_barriers_at_the_semiconductors_upper_and_lower_faces_from_the_field_in_its_middle_eV": [0.96, 1.21], "k_mesh": [4, 2, 1], "largest_force_eV_per_angstrom": 0.096, "relaxation_settled": true, "thickest_mixed_layer_angstrom": 0.3, "contact_atoms": 99, "contact_atoms_over_3.6_angstrom_from_the_semiconductors": 57, "structure_from_the_learned_potential": {"lattice_angstrom": [[-8.024, 0.0, 0.0], [-4.012, -12.035, 0.0], [0.224, -5.668, 37.045]], "species": ["Mo", "Mo", "Mo", "Mo", "Mo", "B", "B", "B", "B", "B", "B", "B", "B", "B", "B", "Mo", "Mo", "Mo", "Mo", "Mo", "P", "Mo", "Mo", "Mo", "Mo", "Mo", "Mo", "Mo", "Mo", "Mo", "P", "P", "P", "P", "P", "In", "In", "In", "In", "In", "In", "P", "P", "P", "P", "P", "P", "Al", "Al", "Al", "Al", "Al", "Al", "P", "P", "P", "P", "P", "P", "In", "In", "In", "In", "In", "In", "P", "P", "P", "P", "P", "P", "Al", "Al", "Al", "Al", "Al", "Al", "P", "P", "P", "P", "P", "P", "In", "In", "In", "In", "In", "In", "P", "P", "P", "P", "P", "P", "Al", "Al", "Al", "Al", "Al", "Al", "P", "P", "P", "P", "P", "P", "In", "In", "In", "In", "In", "In", "P", "P", "P", "P", "P", "P", "Al", "Al", "Al", "Al", "Al", "Al", "P", "P", "P", "P", "P", "P", "P", "Mo", "Mo", "Mo", "Mo", "Mo", "Mo", "Mo", "Mo", "Mo", "Mo", "Mo", "Mo", "Mo", "Mo", "Mo", "B", "B", "B", "B", "B", "B", "B", "B", "B", "B", "Mo", "Mo", "Mo", "Mo", "Mo", "Mo", "Mo", "Mo", "Mo", "Mo", "Mo", "Mo", "Mo", "Mo", "Mo", "Mo", "Mo", "Mo", "Mo", "Mo", "B", "B", "B", "B", "B", "B", "B", "B", "B", "B", "Mo", "Mo", "Mo", "Mo", "Mo", "Mo", "Mo", "Mo", "Mo", "Mo", "Mo", "Mo", "Mo", "Mo", "Mo"], "cartesian_positions_angstrom": [[-6.478, -8.004, -15.259], [-2.472, -5.6, -15.183], [-10.497, -10.41, -15.174], [-2.507, -0.78, -15.143], [-6.519, -3.201, -15.149], [-4.399, -7.024, -14.712], [-4.397, -8.98, -14.71], [-4.41, -4.203, -14.594], [-4.41, -11.812, -14.59], [-8.405, -9.369, -14.573], [-8.405, -6.64, -14.578], [-8.438, -11.411, -14.563], [-8.437, -4.603, -14.567], [-4.431, -2.244, -14.546], [-8.444, -1.742, -14.547], [-6.346, -10.401, -13.982], [-6.346, -5.609, -13.985], [-10.354, -8.005, -13.921], [-6.357, -0.784, -13.87], [-2.344, -3.196, -13.869], [-5.056, -8.007, -12.994], [-3.869, -5.746, -12.873], [-3.87, -10.267, -12.867], [-7.586, -8.001, -12.785], [-7.791, -3.145, -12.76], [-3.782, -0.834, -12.759], [-9.06, -10.377, -12.62], [-9.059, -5.635, -12.624], [-5.057, -3.273, -12.605], [-1.043, -0.705, -12.604], [-6.708, -10.919, -11.649], [-6.713, -5.103, -11.648], [-6.76, -0.055, -11.57], [-2.749, -3.928, -11.573], [-9.698, -8.008, -11.582], [-1.974, -1.853, -10.068], [-5.987, -2.14, -10.066], [-9.955, -5.968, -9.824], [-9.958, -10.054, -9.824], [-6.104, -6.6, -9.696], [-6.106, -9.439, -9.682], [-8.0, -2.052, -8.396], [-3.986, -1.947, -8.395], [-4.003, -6.01, -8.345], [-4.002, -10.026, -8.339], [-8.052, -10.012, -8.148], [-8.047, -6.023, -8.153], [-3.996, -3.95, -7.066], [-8.008, -0.051, -7.064], [-3.984, -8.016, -7.009], [-8.011, -3.96, -6.98], [-4.001, -0.041, -6.978], [-8.079, -8.016, -6.882], [-10.077, -8.023, -5.64], [-2.013, -4.003, -5.708], [-6.002, -8.024, -5.7], [-5.984, -4.003, -5.713], [-10.037, -12.044, -5.706], [-5.985, -12.044, -5.713], [-10.03, -10.03, -4.14], [-2.006, -6.018, -4.14], [-6.018, -10.03, -4.14], [-6.018, -6.018, -4.14], [-6.018, -2.006, -4.14], [-2.006, -2.006, -4.14], [-8.024, -10.03, -2.588], [-8.024, -6.018, -2.588], [-4.012, -10.03, -2.588], [-4.012, -6.018, -2.588], [-4.012, -2.006, -2.588], [-8.024, -2.006, -2.588], [-8.024, -8.024, -1.294], [-8.024, -4.012, -1.294], [-4.012, -8.024, -1.294], [-4.012, -4.012, -1.294], [-8.024, -12.035, -1.294], [0.0, 0.0, -1.294], [-10.03, -8.024, 0.0], [-2.006, -4.012, 0.0], [-6.018, -8.024, 0.0], [-6.018, -4.012, 0.0], [-10.03, -12.035, 0.0], [-6.018, -12.035, 0.0], [-10.03, -10.03, 1.552], [-2.006, -6.018, 1.552], [-6.018, -10.03, 1.552], [-6.018, -6.018, 1.552], [-6.018, -2.006, 1.552], [-2.006, -2.006, 1.552], [-8.024, -10.03, 3.104], [-8.024, -6.018, 3.104], [-4.012, -10.03, 3.104], [-4.012, -6.018, 3.104], [-4.012, -2.006, 3.104], [-8.024, -2.006, 3.104], [-8.024, -8.024, 4.398], [-8.024, -4.012, 4.398], [-4.012, -8.024, 4.398], [-4.012, -4.012, 4.398], [-8.024, -12.035, 4.398], [0.0, 0.0, 4.398], [-10.027, -8.002, 5.717], [-2.002, -4.019, 5.743], [-6.019, -8.004, 5.696], [-6.022, -4.028, 5.684], [-10.027, -12.005, 5.683], [-6.018, -12.126, 5.664], [-6.026, -10.093, 7.115], [-6.033, -1.996, 7.179], [-10.023, -10.009, 7.261], [-6.054, -6.001, 7.276], [-10.019, -6.021, 7.318], [-1.982, -2.02, 7.333], [-4.09, -10.08, 8.717], [-7.943, -10.024, 8.74], [-4.092, -2.004, 8.795], [-4.054, -5.994, 8.852], [-7.931, -2.006, 8.845], [-8.007, -5.989, 8.929], [-4.128, -8.079, 10.028], [-8.065, -11.994, 10.047], [-11.934, -11.988, 10.138], [-3.966, -3.974, 10.163], [-7.969, -8.067, 10.17], [-8.003, -3.961, 10.271], [-10.107, -8.777, 10.889], [-2.01, -0.496, 11.301], [-2.015, -2.785, 11.346], [-5.979, -8.201, 11.639], [-9.954, -11.935, 11.635], [-5.964, -3.834, 11.736], [-9.988, -5.845, 11.757], [-3.581, -8.809, 12.747], [-7.612, -11.303, 12.747], [-7.532, -6.452, 12.784], [-7.454, -1.655, 12.774], [-3.511, -4.063, 12.8], [-8.82, -8.825, 12.894], [-8.744, -4.04, 12.944], [-4.855, -6.414, 12.968], [-4.787, -11.248, 12.941], [-4.878, -1.714, 12.973], [-2.213, -1.672, 13.971], [-10.253, -11.233, 13.993], [-6.23, -8.902, 14.005], [-2.237, -6.434, 14.073], [-6.207, -4.075, 14.133], [-8.173, -0.668, 14.688], [-4.168, -0.213, 14.697], [-8.181, -7.42, 14.714], [-8.183, -10.272, 14.703], [-4.173, -7.859, 14.73], [-8.167, -2.602, 14.721], [-4.162, -9.824, 14.724], [-8.169, -5.498, 14.747], [-4.149, -3.089, 14.763], [-4.144, -5.038, 14.783], [-6.094, -11.276, 15.278], [-10.112, -8.861, 15.296], [-6.088, -6.482, 15.335], [-6.085, -1.624, 15.317], [-2.07, -4.033, 15.341], [-0.808, -1.632, 16.697], [-4.81, -4.051, 16.758], [-8.83, -6.459, 16.739], [-4.828, -8.86, 16.723], [-8.834, -11.264, 16.705], [-11.55, -11.263, 16.552], [-3.506, -1.635, 16.536], [-7.535, -4.049, 16.58], [-3.524, -6.459, 16.603], [-7.543, -8.865, 16.557], [-6.242, -1.635, 17.963], [-2.239, -4.053, 17.983], [-6.254, -6.463, 17.997], [-10.267, -8.86, 17.973], [-6.256, -11.257, 17.956], [-4.179, -7.443, 18.609], [-8.19, -9.833, 18.586], [-8.186, -0.204, 18.556], [-4.168, -2.607, 18.577], [-8.183, -5.042, 18.588], [-4.172, -10.276, 18.568], [-4.173, -0.656, 18.568], [-8.188, -3.06, 18.571], [-4.178, -5.487, 18.614], [-8.191, -7.89, 18.594], [-6.118, -8.861, 19.209], [-10.123, -11.26, 19.189], [-2.1, -1.631, 19.172], [-6.114, -4.047, 19.206], [-10.127, -6.463, 19.222], [-4.831, -11.258, 20.554], [-4.834, -1.636, 20.595], [-8.842, -4.053, 20.567], [-4.835, -6.46, 20.626], [-8.846, -8.858, 20.615], [-3.536, -8.863, 20.468], [-7.556, -11.265, 20.443], [-7.531, -1.634, 20.397], [-3.545, -4.046, 20.453], [-7.549, -6.456, 20.472]]}, "structure_relaxed_in_r2scan": {"lattice_angstrom": [[-8.024, 0.0, 0.0], [-4.012, -12.035, 0.0], [0.221, -5.669, 37.026]], "species": ["Mo", "Mo", "Mo", "Mo", "Mo", "B", "B", "B", "B", "B", "B", "B", "B", "B", "B", "Mo", "Mo", "Mo", "Mo", "Mo", "P", "Mo", "Mo", "Mo", "Mo", "Mo", "Mo", "Mo", "Mo", "Mo", "P", "P", "P", "P", "P", "In", "In", "In", "In", "In", "In", "P", "P", "P", "P", "P", "P", "Al", "Al", "Al", "Al", "Al", "Al", "P", "P", "P", "P", "P", "P", "In", "In", "In", "In", "In", "In", "P", "P", "P", "P", "P", "P", "Al", "Al", "Al", "Al", "Al", "Al", "P", "P", "P", "P", "P", "P", "In", "In", "In", "In", "In", "In", "P", "P", "P", "P", "P", "P", "Al", "Al", "Al", "Al", "Al", "Al", "P", "P", "P", "P", "P", "P", "In", "In", "In", "In", "In", "In", "P", "P", "P", "P", "P", "P", "Al", "Al", "Al", "Al", "Al", "Al", "P", "P", "P", "P", "P", "P", "P", "Mo", "Mo", "Mo", "Mo", "Mo", "Mo", "Mo", "Mo", "Mo", "Mo", "Mo", "Mo", "Mo", "Mo", "Mo", "B", "B", "B", "B", "B", "B", "B", "B", "B", "B", "Mo", "Mo", "Mo", "Mo", "Mo", "Mo", "Mo", "Mo", "Mo", "Mo", "Mo", "Mo", "Mo", "Mo", "Mo", "Mo", "Mo", "Mo", "Mo", "Mo", "B", "B", "B", "B", "B", "B", "B", "B", "B", "B", "Mo", "Mo", "Mo", "Mo", "Mo", "Mo", "Mo", "Mo", "Mo", "Mo", "Mo", "Mo", "Mo", "Mo", "Mo"], "cartesian_positions_angstrom": [[-6.48, -8.005, -15.273], [-2.477, -5.587, -15.204], [-10.503, -10.428, -15.196], [-2.525, -0.772, -15.135], [-6.532, -3.193, -15.138], [-4.402, -7.046, -14.719], [-4.408, -8.971, -14.718], [-4.428, -4.193, -14.602], [-4.426, -11.819, -14.597], [-8.428, -9.355, -14.609], [-8.424, -6.646, -14.616], [-8.454, -11.402, -14.56], [-8.454, -4.619, -14.571], [-4.44, -2.234, -14.537], [-8.459, -1.748, -14.536], [-6.381, -10.398, -13.985], [-6.377, -5.615, -13.993], [-10.392, -8.004, -13.942], [-6.375, -0.783, -13.856], [-2.359, -3.199, -13.863], [-5.018, -8.008, -12.914], [-3.906, -5.74, -12.911], [-3.905, -10.268, -12.899], [-7.516, -8.008, -12.799], [-7.775, -3.186, -12.743], [-3.762, -0.807, -12.728], [-9.073, -10.325, -12.644], [-9.077, -5.7, -12.643], [-5.09, -3.242, -12.6], [-1.083, -0.728, -12.601], [-6.744, -10.851, -11.639], [-6.746, -5.175, -11.645], [-6.746, 0.061, -11.542], [-2.742, -4.037, -11.551], [-9.639, -8.017, -11.561], [-1.977, -1.888, -10.096], [-5.99, -2.103, -10.097], [-9.954, -5.988, -9.802], [-9.963, -10.029, -9.793], [-6.066, -6.598, -9.667], [-6.068, -9.427, -9.663], [-7.993, -2.046, -8.421], [-3.981, -1.956, -8.42], [-3.988, -6.014, -8.312], [-3.994, -10.021, -8.306], [-8.037, -10.01, -8.161], [-8.034, -6.026, -8.161], [-3.996, -3.943, -7.06], [-8.009, -0.061, -7.059], [-3.985, -8.017, -6.985], [-8.01, -3.954, -6.993], [-4.0, -0.05, -6.993], [-8.086, -8.019, -6.887], [-10.071, -8.023, -5.629], [-2.008, -4.0, -5.708], [-6.012, -8.022, -5.692], [-5.989, -4.002, -5.71], [-10.033, -12.045, -5.708], [-5.991, -12.043, -5.71], [-10.03, -10.03, -4.14], [-2.006, -6.018, -4.14], [-6.018, -10.03, -4.14], [-6.018, -6.018, -4.14], [-6.018, -2.006, -4.14], [-2.006, -2.006, -4.14], [-8.024, -10.03, -2.588], [-8.024, -6.018, -2.588], [-4.012, -10.03, -2.588], [-4.012, -6.018, -2.588], [-4.012, -2.006, -2.588], [-8.024, -2.006, -2.588], [-8.024, -8.024, -1.294], [-8.024, -4.012, -1.294], [-4.012, -8.024, -1.294], [-4.012, -4.012, -1.294], [-8.024, -12.035, -1.294], [0.0, 0.0, -1.294], [-10.03, -8.024, 0.0], [-2.006, -4.012, 0.0], [-6.018, -8.024, 0.0], [-6.018, -4.012, 0.0], [-10.03, -12.035, 0.0], [-6.018, -12.035, 0.0], [-10.03, -10.03, 1.552], [-2.006, -6.018, 1.552], [-6.018, -10.03, 1.552], [-6.018, -6.018, 1.552], [-6.018, -2.006, 1.552], [-2.006, -2.006, 1.552], [-8.024, -10.03, 3.104], [-8.024, -6.018, 3.104], [-4.012, -10.03, 3.104], [-4.012, -6.018, 3.104], [-4.012, -2.006, 3.104], [-8.024, -2.006, 3.104], [-8.024, -8.024, 4.398], [-8.024, -4.012, 4.398], [-4.012, -8.024, 4.398], [-4.012, -4.012, 4.398], [-8.024, -12.035, 4.398], [0.0, 0.0, 4.398], [-10.022, -7.994, 5.713], [-1.993, -4.01, 5.751], [-6.02, -7.998, 5.693], [-6.022, -4.02, 5.691], [-10.027, -12.014, 5.687], [-6.014, -12.119, 5.675], [-6.024, -10.08, 7.119], [-6.011, -1.998, 7.202], [-10.017, -10.009, 7.244], [-6.042, -5.998, 7.274], [-9.988, -6.02, 7.325], [-1.94, -2.011, 7.352], [-4.073, -10.053, 8.702], [-7.951, -9.997, 8.735], [-4.055, -1.998, 8.796], [-4.034, -5.992, 8.835], [-7.891, -1.986, 8.901], [-7.977, -5.974, 8.944], [-4.126, -8.062, 10.015], [-8.047, -11.98, 10.018], [-11.902, -11.935, 10.146], [-3.893, -3.983, 10.133], [-7.952, -8.053, 10.176], [-7.897, -3.962, 10.324], [-10.101, -8.794, 10.888], [-1.998, -0.474, 11.26], [-1.972, -2.779, 11.315], [-5.956, -8.269, 11.639], [-9.928, -11.919, 11.633], [-5.832, -3.951, 11.706], [-9.996, -5.792, 11.705], [-3.583, -8.809, 12.737], [-7.655, -11.322, 12.725], [-7.587, -6.45, 12.754], [-7.484, -1.703, 12.774], [-3.515, -4.04, 12.79], [-8.855, -8.848, 12.906], [-8.777, -4.036, 13.008], [-4.918, -6.371, 12.977], [-4.808, -11.223, 12.934], [-4.92, -1.728, 12.993], [-2.222, -1.639, 13.919], [-10.288, -11.23, 14.018], [-6.244, -8.901, 14.042], [-2.263, -6.442, 14.053], [-6.212, -4.078, 14.141], [-8.193, -0.661, 14.674], [-4.198, -0.196, 14.702], [-8.203, -7.421, 14.707], [-8.2, -10.299, 14.712], [-4.194, -7.86, 14.728], [-8.201, -2.59, 14.74], [-4.187, -9.803, 14.732], [-8.205, -5.507, 14.76], [-4.152, -3.103, 14.773], [-4.142, -5.024, 14.778], [-6.114, -11.296, 15.284], [-10.135, -8.855, 15.293], [-6.12, -6.481, 15.322], [-6.107, -1.624, 15.311], [-2.088, -4.031, 15.352], [-0.82, -1.628, 16.697], [-4.832, -4.061, 16.751], [-8.85, -6.468, 16.737], [-4.842, -8.853, 16.738], [-8.847, -11.262, 16.721], [-11.572, -11.256, 16.534], [-3.529, -1.632, 16.516], [-7.543, -4.052, 16.57], [-3.546, -6.458, 16.586], [-7.544, -8.877, 16.546], [-6.253, -1.639, 17.962], [-2.253, -4.052, 17.981], [-6.266, -6.455, 17.992], [-10.272, -8.861, 17.981], [-6.271, -11.255, 17.956], [-4.199, -7.439, 18.603], [-8.218, -9.83, 18.582], [-8.2, -0.202, 18.548], [-4.191, -2.617, 18.554], [-8.205, -5.047, 18.57], [-4.193, -10.274, 18.565], [-4.19, -0.655, 18.549], [-8.207, -3.06, 18.557], [-4.199, -5.488, 18.603], [-8.201, -7.887, 18.583], [-6.146, -8.86, 19.195], [-10.15, -11.258, 19.182], [-2.132, -1.635, 19.152], [-6.143, -4.057, 19.198], [-10.147, -6.472, 19.204], [-4.846, -11.264, 20.55], [-4.856, -1.633, 20.56], [-8.863, -4.06, 20.554], [-4.857, -6.454, 20.624], [-8.871, -8.858, 20.614], [-3.565, -8.856, 20.466], [-7.579, -11.263, 20.417], [-7.567, -1.64, 20.368], [-3.57, -4.05, 20.432], [-7.582, -6.463, 20.475]]}}, {"contact_face": "(211)", "contact_strains_percent": [-0.9, -2.1], "area_angstrom2": 64.4, "formula": "Al16B21In16Mo46P38", "electron_barrier_eV": 1.11, "hole_barrier_eV": 1.12, "interface_energy_J_per_m2": 1.42, "k_mesh": [4, 4, 1], "largest_force_eV_per_angstrom": 0.025, "relaxation_settled": true, "thickest_mixed_layer_angstrom": 0.0, "contact_atoms": 67, "contact_atoms_over_3.6_angstrom_from_the_semiconductors": 39, "structure_from_the_learned_potential": {"lattice_angstrom": [[-8.024, 0.0, 0.0], [-4.012, -8.024, 0.0], [-2.316, -2.699, 36.838]], "species": ["B", "B", "Mo", "Mo", "Mo", "Mo", "Mo", "Mo", "Mo", "Mo", "B", "B", "B", "B", "Mo", "Mo", "P", "Mo", "Mo", "Mo", "Mo", "P", "P", "P", "P", "In", "In", "In", "In", "P", "P", "P", "P", "Al", "Al", "Al", "Al", "P", "P", "P", "P", "In", "In", "In", "In", "P", "P", "P", "P", "Al", "Al", "Al", "Al", "P", "P", "P", "P", "In", "In", "In", "In", "P", "P", "P", "P", "Al", "Al", "Al", "Al", "P", "P", "P", "P", "In", "In", "In", "In", "P", "P", "P", "P", "Al", "Al", "Al", "Al", "P", "P", "P", "P", "P", "Mo", "Mo", "B", "Mo", "Mo", "Mo", "Mo", "Mo", "Mo", "B", "B", "B", "B", "Mo", "Mo", "Mo", "Mo", "Mo", "Mo", "Mo", "Mo", "B", "B", "B", "B", "Mo", "Mo", "Mo", "Mo", "Mo", "Mo", "Mo", "Mo", "B", "B", "B", "B", "Mo", "Mo", "Mo", "Mo", "Mo", "Mo", "Mo", "Mo", "B", "B"], "cartesian_positions_angstrom": [[-3.421, -1.138, -15.522], [-9.451, -5.147, -15.479], [-7.641, -1.792, -15.357], [-5.632, -5.778, -15.325], [-4.927, -2.942, -14.953], [-10.953, -6.952, -14.937], [-8.315, -7.037, -14.778], [-2.244, -3.009, -14.829], [-1.552, -0.205, -14.449], [-7.589, -4.211, -14.403], [-5.807, -0.856, -14.32], [-3.763, -4.869, -14.249], [-5.379, -4.596, -13.42], [-7.376, -0.614, -13.416], [-3.737, -0.984, -13.126], [-9.865, -5.029, -12.9], [-3.725, -3.411, -12.691], [-4.253, -6.622, -12.684], [-6.187, -2.448, -12.642], [-9.014, -2.151, -12.614], [-6.876, -6.116, -12.569], [-9.046, -7.183, -12.206], [-7.853, -4.059, -11.834], [-1.968, -0.16, -11.627], [-6.843, -0.285, -11.503], [-10.129, -5.562, -10.042], [-5.943, -2.327, -9.839], [-1.851, -2.163, -9.83], [-6.135, -6.004, -9.829], [-4.035, -5.982, -8.361], [-8.181, -5.988, -8.316], [-3.925, -2.003, -8.32], [-7.91, -2.026, -8.216], [-3.983, -7.997, -7.015], [-8.032, -7.999, -7.023], [-4.013, -4.006, -6.992], [-8.032, -4.024, -6.952], [-2.021, -4.017, -5.683], [-6.009, -4.02, -5.689], [-10.017, -8.021, -5.701], [-6.01, -8.012, -5.73], [-10.03, -6.018, -4.14], [-6.018, -6.018, -4.14], [-6.018, -2.006, -4.14], [-2.006, -2.006, -4.14], [-8.024, -6.018, -2.588], [-4.012, -6.018, -2.588], [-4.012, -2.006, -2.588], [-8.024, -2.006, -2.588], [-8.024, -4.012, -1.294], [-4.012, -4.012, -1.294], [-8.024, -8.024, -1.294], [0.0, 0.0, -1.294], [-2.006, -4.012, 0.0], [-6.018, -4.012, 0.0], [-10.03, -8.024, 0.0], [-6.018, -8.024, 0.0], [-10.03, -6.018, 1.552], [-6.018, -6.018, 1.552], [-6.018, -2.006, 1.552], [-2.006, -2.006, 1.552], [-8.024, -6.018, 3.104], [-4.012, -6.018, 3.104], [-4.012, -2.006, 3.104], [-8.024, -2.006, 3.104], [-8.024, -4.012, 4.398], [-4.012, -4.012, 4.398], [-8.024, -8.024, 4.398], [0.0, 0.0, 4.398], [-2.008, -4.094, 5.705], [-6.02, -4.013, 5.676], [-10.036, -7.994, 5.734], [-6.008, -8.001, 5.665], [-1.969, -2.026, 7.134], [-6.042, -2.02, 7.238], [-6.089, -6.006, 7.234], [-10.011, -6.036, 7.404], [-3.958, -1.811, 8.641], [-8.06, -2.195, 8.773], [-4.134, -6.032, 8.838], [-7.944, -5.934, 8.99], [-3.856, -3.825, 9.864], [-0.295, -0.17, 9.966], [-7.954, -7.915, 10.298], [-7.966, -3.977, 10.494], [-6.278, -0.537, 11.154], [-2.092, -1.239, 11.213], [-5.512, -2.769, 11.254], [-10.311, -4.898, 11.326], [-5.533, -6.298, 12.262], [-3.42, -2.911, 12.615], [-9.501, -6.911, 12.694], [-7.785, -2.354, 12.759], [-0.183, -0.242, 12.774], [-6.314, -4.156, 13.008], [-3.007, -0.1, 13.093], [-8.928, -4.172, 13.112], [-5.641, -1.46, 13.44], [-3.531, -5.428, 13.534], [-1.533, -1.988, 13.628], [-7.782, -5.987, 13.812], [-3.569, -1.728, 14.626], [-9.496, -5.734, 14.697], [-5.687, -6.341, 14.832], [-7.683, -2.295, 14.986], [-11.02, -7.52, 15.216], [-5.008, -3.515, 15.236], [-2.332, -3.593, 15.287], [-8.381, -7.632, 15.344], [-7.657, -4.779, 15.769], [-1.666, -0.765, 15.68], [-5.816, -1.37, 15.919], [-3.842, -5.382, 15.924], [-7.599, -1.065, 16.899], [-5.549, -5.111, 16.834], [-3.758, -1.693, 17.081], [-9.791, -5.704, 17.08], [-7.068, -6.853, 17.512], [-9.088, -2.846, 17.512], [-6.422, -2.985, 17.517], [-4.427, -7.001, 17.5], [-5.744, -0.148, 17.943], [-3.739, -4.16, 17.937], [-7.968, -4.75, 18.182], [-1.928, -0.735, 18.157], [-9.654, -4.484, 19.07], [-3.63, -0.473, 19.064], [-5.852, -5.066, 19.299], [-7.856, -1.052, 19.317], [-5.187, -2.204, 19.762], [-3.176, -6.236, 19.747], [-8.543, -6.396, 19.732], [-2.518, -2.367, 19.741], [-7.83, -3.52, 20.153], [-5.825, -7.535, 20.165], [-6.055, -0.098, 20.441], [-4.041, -4.106, 20.404]]}, "structure_relaxed_in_r2scan": {"lattice_angstrom": [[-8.024, 0.0, 0.0], [-4.012, -8.024, 0.0], [-2.416, -2.636, 36.884]], "species": ["B", "B", "Mo", "Mo", "Mo", "Mo", "Mo", "Mo", "Mo", "Mo", "B", "B", "B", "B", "Mo", "Mo", "P", "Mo", "Mo", "Mo", "Mo", "P", "P", "P", "P", "In", "In", "In", "In", "P", "P", "P", "P", "Al", "Al", "Al", "Al", "P", "P", "P", "P", "In", "In", "In", "In", "P", "P", "P", "P", "Al", "Al", "Al", "Al", "P", "P", "P", "P", "In", "In", "In", "In", "P", "P", "P", "P", "Al", "Al", "Al", "Al", "P", "P", "P", "P", "In", "In", "In", "In", "P", "P", "P", "P", "Al", "Al", "Al", "Al", "P", "P", "P", "P", "P", "Mo", "Mo", "B", "Mo", "Mo", "Mo", "Mo", "Mo", "Mo", "B", "B", "B", "B", "Mo", "Mo", "Mo", "Mo", "Mo", "Mo", "Mo", "Mo", "B", "B", "B", "B", "Mo", "Mo", "Mo", "Mo", "Mo", "Mo", "Mo", "Mo", "B", "B", "B", "B", "Mo", "Mo", "Mo", "Mo", "Mo", "Mo", "Mo", "Mo", "B", "B"], "cartesian_positions_angstrom": [[-3.348, -1.175, -15.527], [-9.381, -5.183, -15.486], [-7.548, -1.814, -15.334], [-5.554, -5.8, -15.349], [-4.825, -2.999, -14.919], [-10.859, -7.006, -14.933], [-8.228, -7.059, -14.798], [-2.184, -3.074, -14.846], [-1.465, -0.247, -14.491], [-7.517, -4.248, -14.433], [-5.695, -0.897, -14.314], [-3.675, -4.928, -14.226], [-5.299, -4.664, -13.42], [-7.321, -0.673, -13.388], [-3.592, -0.991, -13.132], [-9.768, -5.1, -12.935], [-3.43, -3.342, -12.598], [-4.139, -6.676, -12.706], [-6.072, -2.491, -12.652], [-8.998, -2.232, -12.612], [-6.762, -6.167, -12.549], [-8.909, -7.226, -12.186], [-7.738, -4.074, -11.842], [-1.852, -0.181, -11.547], [-6.678, -0.254, -11.475], [-10.163, -5.628, -10.07], [-5.957, -2.319, -9.824], [-1.867, -2.193, -9.828], [-6.158, -6.086, -9.798], [-4.051, -5.988, -8.352], [-8.204, -5.994, -8.316], [-3.935, -2.01, -8.314], [-7.93, -2.031, -8.218], [-4.0, -8.003, -7.01], [-8.055, -8.003, -7.02], [-4.034, -4.011, -6.994], [-8.047, -4.034, -6.954], [-2.036, -4.014, -5.68], [-6.026, -4.018, -5.684], [-10.036, -8.02, -5.689], [-6.028, -8.013, -5.724], [-10.03, -6.018, -4.14], [-6.018, -6.018, -4.14], [-6.018, -2.006, -4.14], [-2.006, -2.006, -4.14], [-8.024, -6.018, -2.588], [-4.012, -6.018, -2.588], [-4.012, -2.006, -2.588], [-8.024, -2.006, -2.588], [-8.024, -4.012, -1.294], [-4.012, -4.012, -1.294], [-8.024, -8.024, -1.294], [0.0, 0.0, -1.294], [-2.006, -4.012, 0.0], [-6.018, -4.012, 0.0], [-10.03, -8.024, 0.0], [-6.018, -8.024, 0.0], [-10.03, -6.018, 1.552], [-6.018, -6.018, 1.552], [-6.018, -2.006, 1.552], [-2.006, -2.006, 1.552], [-8.024, -6.018, 3.104], [-4.012, -6.018, 3.104], [-4.012, -2.006, 3.104], [-8.024, -2.006, 3.104], [-8.024, -4.012, 4.398], [-4.012, -4.012, 4.398], [-8.024, -8.024, 4.398], [0.0, 0.0, 4.398], [-2.006, -4.092, 5.704], [-6.021, -4.014, 5.684], [-10.034, -8.0, 5.74], [-6.006, -8.001, 5.668], [-1.93, -2.027, 7.13], [-6.027, -2.024, 7.25], [-6.08, -6.009, 7.236], [-10.005, -6.037, 7.395], [-3.92, -1.842, 8.632], [-8.045, -2.188, 8.796], [-4.127, -6.025, 8.843], [-7.948, -5.937, 8.983], [-3.84, -3.831, 9.868], [-0.297, -0.154, 9.975], [-7.955, -7.954, 10.252], [-7.932, -3.988, 10.512], [-6.252, -0.447, 11.148], [-2.083, -1.218, 11.24], [-5.522, -2.8, 11.229], [-10.277, -4.839, 11.325], [-5.552, -6.261, 12.286], [-3.452, -2.88, 12.648], [-9.534, -6.867, 12.743], [-7.847, -2.302, 12.809], [-0.198, -0.186, 12.801], [-6.346, -4.113, 13.022], [-3.021, -0.078, 13.11], [-8.925, -4.146, 13.163], [-5.715, -1.466, 13.403], [-3.535, -5.37, 13.538], [-1.545, -1.981, 13.643], [-7.801, -5.968, 13.854], [-3.672, -1.682, 14.648], [-9.564, -5.687, 14.762], [-5.692, -6.317, 14.841], [-7.705, -2.249, 15.027], [-11.055, -7.517, 15.261], [-5.052, -3.511, 15.288], [-2.373, -3.549, 15.317], [-8.429, -7.599, 15.368], [-7.692, -4.788, 15.796], [-1.709, -0.762, 15.702], [-5.825, -1.354, 15.934], [-3.859, -5.37, 15.937], [-7.652, -1.026, 16.957], [-5.603, -5.091, 16.869], [-3.788, -1.659, 17.094], [-9.819, -5.656, 17.124], [-7.088, -6.844, 17.535], [-9.102, -2.832, 17.562], [-6.444, -2.946, 17.544], [-4.447, -6.958, 17.531], [-5.764, -0.143, 17.972], [-3.769, -4.155, 17.978], [-7.96, -4.732, 18.216], [-1.938, -0.723, 18.174], [-9.683, -4.458, 19.131], [-3.652, -0.446, 19.098], [-5.861, -5.026, 19.329], [-7.872, -1.03, 19.356], [-5.196, -2.198, 19.789], [-3.178, -6.23, 19.779], [-8.544, -6.371, 19.767], [-2.532, -2.34, 19.758], [-7.834, -3.519, 20.208], [-5.828, -7.539, 20.2], [-6.04, -0.091, 20.449], [-4.035, -4.101, 20.425]]}}], "notes_on_the_results": {"notes": ["in cells 1, 2 and 3 the two interfaces together are rich in the semiconductor's anions, as the search could choose among a face's endings and add atoms; a real contact with fewer to draw on could have another barrier", "the search could add or remove atoms at the chemical potentials given, as if from a reservoir, and the interface energy includes what that gained; had the two crystals been their only source, with pure elements left over or the alloy's proportions shifted, the same cells would give 1.61 J/m², or less if those elements reacted in turn", "along (001) this ordered alloy is a stack of pure planes, and the search tried only three of each face's four endings, so which parent compound's layer meets the contact, and a surplus of up to a plane, may come from that limit or from only a slight preference"]}, "run_times": ["structure search with the learned potential PET-MAD, 4 runs (136 to 208 atoms): 778 to 1,137 s each on 16 vCPUs (AMD EPYC).", "r²SCAN relaxation of a contact's cell in our DFT code, 3 runs (136 to 202 atoms): 127 to 186 s each on 16 vCPUs (AMD EPYC, Intel Xeon).", "r²SCAN single point of a contact's cell in our DFT code, 2 runs (136 to 137 atoms): 104 to 158 s each on 16 vCPUs (AMD EPYC, Intel Xeon).", "r²SCAN single point of the bulk semiconductor in our DFT code (4 atoms): 7 s on 16 vCPUs (Intel Xeon).", "r²SCAN single points of the bulk references in our DFT code, 5 runs (1 to 12 atoms): 4 to 13 s each on 8 vCPUs (AMD EPYC, Intel Xeon).", "r²SCAN single points of the bulk references in our DFT code, 2 runs (1 atoms): 5 to 8 s each on 16 vCPUs (AMD EPYC, Intel Xeon).", "r²SCAN single point of a contact's cell in our DFT code (202 atoms): 94 s on 32 vCPUs (AMD EPYC)."]}